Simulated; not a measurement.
{"subject": "A step of wet etching: the Si–N bond of Si(OH)₂–NH in the ring Si(OH)₂NH(SiH₂NH), attacked in water by F⁻, with 3 further water molecules", "context": "The cluster is a free molecule that stands for one site of silicon nitride, with no lattice to hold it. The etchant is met in ammonium fluoride and buffered HF. Clusters and etchants are crossed systematically, so this needn't be a workable etch, and one step's rate isn't a film's etch rate.", "cluster_smiles": "O[Si:1]1(O)N[SiH2][NH:2]1", "etchant_smiles": "[F-:3]", "numbered_atoms": "1 is the centre, 2 leaves it, and 3 or an atom like it attacks. Protons on N, O, S and halogens are free to move, so the names are of the starting forms.", "total_charge": -1, "method": {"search": "A learned potential (OrbMol-v2), with a correction for the solvent that we fitted to DFT, searched at random for the complexes, intermediates and saddles, with protons passing directly or by way of the other molecules. It kept only paths on which the named etchant breaks the named bond, though a water may bind the centre too, and which leave the cluster's other bonds whole. So an attack by another of the molecules, on another bond or on a capping group may be faster. Most of that search ran on a quicker network that we taught to copy the potential, which then refined the lowest. All structures are closed shells, so no path by way of radicals, or of the solid's own electrons and holes, was searched.", "structures_and_vibrations": "B3LYP-D4 in PySCF, in a C-PCM continuum of water with SMD's radii (but at least 2 Å for metals), then converged the lowest candidates, followed each saddle downhill to both its ends by relaxations in short steps, and gave the vibrations, by differences of its forces. Its basis is def2-SVP on H to F, and def2-TZVP on heavier atoms without the main groups' f functions, with diffuse functions on N, chalcogens and halogens. Every structure, vibration and energy here is from DFT or beyond. ", "energies": "Final energies are single points by PySCF, in the def2-TZVPD basis with density fitting, in SMD's continuum of water at 25 °C, with SMD18's radii for Br and I and at least 2 Å for each metal. Elements past Kr have def2's scalar-relativistic core potentials, and there is no other relativity, no spin–orbit coupling and no counterpoise correction. The second continuum is C-PCM, with 1.2 times the van der Waals radii (1.32 Å for H, and at least 2.4 Å for metals) and no surface tensions. The values in a vacuum are on the same structures. There most ions with two or more negative charges don't bind their last electrons, which only the basis holds in. CCSD(T) is a composite estimate of its basis limit in a vacuum, with ωB97M-V's solvation energy added: Hartree–Fock in quadruple zeta, MP2's correlation extrapolated from triple and quadruple zeta (both by PySCF), and Psi4's DLPNO-CCSD(T) less its local MP2 in triple zeta, with its normal cut-offs, but for a tight one on pairs and looser ones on triples. The bases are jun-cc-pV(n+d)Z for H, B to F and Al to Cl, cc-pwCVnZ for the d block, and aug-cc-pwCVnZ less its highest diffuse shell for the heavier p block, with core potentials from Cu on. The d block's outer cores and the heavier p block's d shells are correlated, and other cores are frozen. On 14 small reactions of ours, the local approximation was 0.014 eV (0.6% of their mean size) from canonical CCSD(T) on average, and at most 0.04 eV (3%), and bound every complex a little too weakly.", "charges_and_bond_orders": "Charges, Wiberg's bond orders (both in intrinsic atomic orbitals) and frontier levels are ωB97M-V's in SMD. Atoms are numbered by their lines in that point's own structure, and angles are in degrees.", "free_energies": "A free energy adds to each method's energy the zero-point and thermal terms of a rigid rotor and harmonic oscillator, with Grimme's free-rotor entropy for soft modes, at 1 mol/L. Each state is the lowest arrangement that was found for it, with no symmetry number or entropy of conformers, so values are for one bond. Changes of conformer and of hydrogen bonds, the moves of protons away from an intermediate's centre or within the reactants' and products' complexes, and a metal's uptake of water are all taken to be fast.", "barriers_and_rates": "The barrier is the largest rise in free energy along the path, from the separate reactants, their complex, or any intermediate that is reached before that rise's top. B3LYP-D4, with estimated thermal terms, judges which minima off the path are so reached. But where such a minimum seemed deep enough to raise the barrier, and its way in lay within about 30 kJ/mol of that top, ωB97M-V at 25 °C settles it for all methods. Every method's barrier is along the path that is lowest by ωB97M-V, which needn't be its own lowest. Rates are Eyring's, with no tunnelling or recrossing. The continuum is that of pure water at 25 °C at every temperature, which is a rough stand-in for a hot or concentrated bath, and its own entropy is counted in the energy. Bringing molecules together costs a gas's entropy here, so a barrier from the separate reactants probably grows too fast with temperature, by roughly 15 kJ/mol in 100 K, and these rates give no reliable activation energy."}, "known_errors": "These calculations missed their check against measurements, in every method. On 31 measured rates of molecules in water, ωB97M-V's barriers are 13 kJ/mol (17%) off on average, which is over a hundredfold in rate. It orders 49 of 53 clearly different pairs of molecules' rates rightly, but its differences are about as far off as the measured ones are large. Against 19 etch rates of Si, Ge and their compounds, each taken as one site's barrier, it's 27 kJ/mol (30%) off, and orders only 16 of 21 clear pairs rightly, so it doesn't predict selectivities. Its 22 activation energies are 30 kJ/mol (51%) too low on average. No molecule tested an oxidation, fluoride's attack on Si, or any bond of Si or Ge but Si–O, and nothing tested HfO₂, ZrO₂, a low-k film or any III–V compound but AlN. For Si–N bonds, ωB97M-V's barriers are 38 kJ/mol (40%) too low on average against six etch rates of silicon nitride, and they wrongly make it faster than silica in dilute HF. In our own tests, three new searches in place of the one, with an earlier and less thorough way of following them up, moved 102 barriers by 4 kJ/mol (6%) on average, 13 of them by over 10, and by at most 26. Converging and vibrating the structures again in a triple-zeta basis on every atom moved 21 smaller cases' barriers by 1.2 kJ/mol (1.4%) on average, and by at most 4. The forces leave out the grid's response. Adding it, on a finer grid, moved 34 structures' free energies by 0.3 kJ/mol on average (0.4% of a typical barrier), and by at most 3.", "separate_reactants": {"about": "The zero of every level is the cluster alone at 1 mol/L, and the etchant together with its waters at 1 mol/L, each in the continuum.", "cluster": {"centre": "Si2", "centre's_charge": 1.85, "centre's_neighbours": [{"atoms": "Si2–N6", "group": "NH(Si), which leaves", "length_ang": 1.721, "bond_order": 0.76, "charge": -1.22, "hydrogen_bonds_accepted": 0}, {"atoms": "Si2–O1", "group": "OH", "length_ang": 1.648, "bond_order": 0.75, "charge": -0.91, "hydrogen_bonds_accepted": 0, "angle_from_the_leaving_atom": 118}, {"atoms": "Si2–O3", "group": "OH", "length_ang": 1.643, "bond_order": 0.74, "charge": -0.91, "hydrogen_bonds_accepted": 0, "angle_from_the_leaving_atom": 116}, {"atoms": "Si2–N4", "group": "NH(Si)", "length_ang": 1.721, "bond_order": 0.76, "charge": -1.22, "hydrogen_bonds_accepted": 0, "angle_from_the_leaving_atom": 87}], "highest_filled_eV": -9.47, "lowest_empty_eV": 0.743}, "etchant_with_its_waters": {"molecules": "F⁻ + 3 H₂O", "highest_filled_eV": -11.043, "imaginary_modes_counted_as_real_per_cm": ["44i"]}}, "mechanism": "associative: the centre takes a new group, and the bond breaks afterwards", "lowest_path_found": [{"point": "the reactants' complex", "molecules": "Si₂H₆N₂O₂ + F⁻ + 3 H₂O", "free_energy_at_25_C_kJ_per_mol": {"ωB97M-V": 23.4, "PBE0-D3(BJ)": 17.3, "r²SCAN-D4": 13.4, "LC-ωPBE-D3(BJ)": 27.0, "CCSD(T)": 25.8, "ωB97M-V in C-PCM": 18.2}, "energy_without_thermal_terms_by_ωB97M-V_kJ_per_mol": -53.0, "centre": "Si2", "centre's_charge": 1.83, "centre's_neighbours": [{"atoms": "Si2–N6", "group": "NH(Si), which leaves", "length_ang": 1.725, "bond_order": 0.76, "charge": -1.21, "hydrogen_bonds_accepted": 0}, {"atoms": "Si2–O1", "group": "OH", "length_ang": 1.637, "bond_order": 0.78, "charge": -0.94, "hydrogen_bonds_accepted": 0, "angle_from_the_leaving_atom": 117}, {"atoms": "Si2–O3", "group": "OH", "length_ang": 1.629, "bond_order": 0.79, "charge": -0.95, "hydrogen_bonds_accepted": 0, "angle_from_the_leaving_atom": 112}, {"atoms": "Si2–N4", "group": "NH(Si)", "length_ang": 1.756, "bond_order": 0.68, "charge": -1.21, "hydrogen_bonds_accepted": 1, "angle_from_the_leaving_atom": 87}]}, {"point": "saddle 1", "what": "Between the two ends of its descents, Si2–F7 forms.", "unstable_mode_per_cm": "114i", "that_mode_mostly_changes": ["Si2–F7"], "free_energy_at_25_C_kJ_per_mol": {"ωB97M-V": 34.0, "PBE0-D3(BJ)": 37.8, "r²SCAN-D4": 29.9, "LC-ωPBE-D3(BJ)": 41.1, "CCSD(T)": 38.8, "ωB97M-V in C-PCM": 36.3}, "energy_without_thermal_terms_by_ωB97M-V_kJ_per_mol": -37.3, "centre": "Si2", "centre's_charge": 1.81, "centre's_neighbours": [{"atoms": "Si2–N6", "group": "NH(Si), which leaves", "length_ang": 1.748, "bond_order": 0.72, "charge": -1.21, "hydrogen_bonds_accepted": 0}, {"atoms": "Si2–O1", "group": "OH", "length_ang": 1.658, "bond_order": 0.73, "charge": -0.92, "hydrogen_bonds_accepted": 0, "angle_from_the_leaving_atom": 107}, {"atoms": "Si2–O3", "group": "OH", "length_ang": 1.655, "bond_order": 0.73, "charge": -0.91, "hydrogen_bonds_accepted": 0, "angle_from_the_leaving_atom": 106}, {"atoms": "Si2–N4", "group": "NH(Si)", "length_ang": 1.751, "bond_order": 0.71, "charge": -1.19, "hydrogen_bonds_accepted": 1, "angle_from_the_leaving_atom": 86}, {"atoms": "Si2–F7", "group": "F", "length_ang": 2.357, "bond_order": 0.16, "charge": -0.68, "hydrogen_bonds_accepted": 2, "angle_from_the_leaving_atom": 170}], "other_imaginary_modes_counted_as_real_per_cm": ["38i"]}, {"point": "intermediate 1", "what": "an adduct", "molecules": "Si₂H₆N₂O₂F⁻ + 3 H₂O", "free_energy_at_25_C_kJ_per_mol": {"ωB97M-V": 15.0, "PBE0-D3(BJ)": 14.8, "r²SCAN-D4": 6.4, "LC-ωPBE-D3(BJ)": 21.6, "CCSD(T)": 15.2, "ωB97M-V in C-PCM": 11.7}, "energy_without_thermal_terms_by_ωB97M-V_kJ_per_mol": -66.4, "centre": "Si2", "centre's_charge": 1.82, "centre's_neighbours": [{"atoms": "Si2–N6", "group": "NH(Si), which leaves", "length_ang": 1.897, "bond_order": 0.53, "charge": -1.19, "hydrogen_bonds_accepted": 1}, {"atoms": "Si2–O1", "group": "OH", "length_ang": 1.691, "bond_order": 0.69, "charge": -0.93, "hydrogen_bonds_accepted": 0, "angle_from_the_leaving_atom": 92}, {"atoms": "Si2–O3", "group": "OH", "length_ang": 1.696, "bond_order": 0.66, "charge": -0.89, "hydrogen_bonds_accepted": 1, "angle_from_the_leaving_atom": 96}, {"atoms": "Si2–N4", "group": "NH(Si)", "length_ang": 1.776, "bond_order": 0.69, "charge": -1.19, "hydrogen_bonds_accepted": 1, "angle_from_the_leaving_atom": 81}, {"atoms": "Si2–F7", "group": "F", "length_ang": 1.732, "bond_order": 0.48, "charge": -0.66, "hydrogen_bonds_accepted": 0, "angle_from_the_leaving_atom": 173}]}, {"point": "saddle 2", "what": "Between the two ends of its descents, Si2–N6 breaks, H11 moves from O9 to N6 and H20 moves from O1 to O9.", "unstable_mode_per_cm": "1011i", "that_mode_mostly_changes": ["N6–H11", "O9–H11"], "free_energy_at_25_C_kJ_per_mol": {"ωB97M-V": 18.5, "PBE0-D3(BJ)": 12.7, "r²SCAN-D4": 2.0, "LC-ωPBE-D3(BJ)": 22.7, "CCSD(T)": 19.8, "ωB97M-V in C-PCM": 11.5}, "energy_without_thermal_terms_by_ωB97M-V_kJ_per_mol": -53.7, "centre": "Si2", "centre's_charge": 1.84, "centre's_neighbours": [{"atoms": "Si2–N6", "group": "NH(Si), which leaves", "length_ang": 1.977, "bond_order": 0.45, "charge": -1.1, "hydrogen_bonds_accepted": 1}, {"atoms": "Si2–O1", "group": "OH", "length_ang": 1.675, "bond_order": 0.71, "charge": -0.95, "hydrogen_bonds_accepted": 0, "angle_from_the_leaving_atom": 94}, {"atoms": "Si2–O3", "group": "OH", "length_ang": 1.695, "bond_order": 0.66, "charge": -0.9, "hydrogen_bonds_accepted": 1, "angle_from_the_leaving_atom": 89}, {"atoms": "Si2–N4", "group": "NH(Si)", "length_ang": 1.752, "bond_order": 0.73, "charge": -1.2, "hydrogen_bonds_accepted": 0, "angle_from_the_leaving_atom": 80}, {"atoms": "Si2–F7", "group": "F", "length_ang": 1.714, "bond_order": 0.49, "charge": -0.66, "hydrogen_bonds_accepted": 0, "angle_from_the_leaving_atom": 174}], "other_changing_bonds": [{"atoms": "N6–H11", "length_ang": 1.311, "bond_order": 0.41}, {"atoms": "O9–H11", "length_ang": 1.198, "bond_order": 0.45}]}, {"point": "the products' complex", "molecules": "Si₂H₆N₂O₂F⁻ + 3 H₂O", "free_energy_at_25_C_kJ_per_mol": {"ωB97M-V": -67.1, "PBE0-D3(BJ)": -67.0, "r²SCAN-D4": -79.2, "LC-ωPBE-D3(BJ)": -57.8, "CCSD(T)": -69.0, "ωB97M-V in C-PCM": -71.3}, "energy_without_thermal_terms_by_ωB97M-V_kJ_per_mol": -143.0, "centre": "Si2", "centre's_charge": 1.88, "centre's_neighbours": [{"atoms": "Si2–N6", "group": "NH₂(Si), which leaves", "length_ang": 3.901, "bond_order": 0, "charge": -1.02, "hydrogen_bonds_accepted": 1}, {"atoms": "Si2–O1", "group": "OH", "length_ang": 1.653, "bond_order": 0.72, "charge": -0.95, "hydrogen_bonds_accepted": 0}, {"atoms": "Si2–O3", "group": "O", "length_ang": 1.58, "bond_order": 0.98, "charge": -1.1, "hydrogen_bonds_accepted": 2}, {"atoms": "Si2–N4", "group": "NH(Si)", "length_ang": 1.725, "bond_order": 0.73, "charge": -1.21, "hydrogen_bonds_accepted": 0}, {"atoms": "Si2–F7", "group": "F", "length_ang": 1.639, "bond_order": 0.58, "charge": -0.61, "hydrogen_bonds_accepted": 0}], "imaginary_modes_counted_as_real_per_cm": ["12i"]}], "barrier": {"at_25_C_kJ_per_mol": {"ωB97M-V": 34.0, "PBE0-D3(BJ)": 37.8, "r²SCAN-D4": 29.9, "LC-ωPBE-D3(BJ)": 41.1, "CCSD(T)": 38.8, "ωB97M-V in C-PCM": 36.3}, "range_over_the_methods_kJ_per_mol": 11.2, "that_range_as_percent_of_ωB97M-V's_barrier": 33, "by_ωB97M-V_it_runs": "from the separate reactants to saddle 1", "its_parts_by_ωB97M-V_kJ_per_mol": {"energy_in_a_vacuum": -98.3, "the_continuum": 61.1, "zero_point_energy": 12.8, "thermal_enthalpy": -3.6, "minus_T_times_entropy": 62.1}, "the_same_rise_by_the_structures'_B3LYP-D4_kJ_per_mol": 41.5}, "rates": [{"celsius": 25, "barrier_by_ωB97M-V_kJ_per_mol": 34.0, "log10_of_the_rate_per_second_with_1_mol_per_L_of_etchant": {"ωB97M-V": 6.8, "PBE0-D3(BJ)": 6.2, "r²SCAN-D4": 7.6, "LC-ωPBE-D3(BJ)": 5.6, "CCSD(T)": 6.0, "ωB97M-V in C-PCM": 6.4}, "log10_of_the_dilute_rate_constant_from_the_separate_reactants_by_ωB97M-V_L_per_mol_s": 6.8}, {"celsius": 80, "barrier_by_ωB97M-V_kJ_per_mol": 45.3, "log10_of_the_rate_per_second_with_1_mol_per_L_of_etchant": {"ωB97M-V": 6.2, "PBE0-D3(BJ)": 5.6, "r²SCAN-D4": 6.8, "LC-ωPBE-D3(BJ)": 5.1, "CCSD(T)": 5.5, "ωB97M-V in C-PCM": 5.8}}], "net_reaction": {"about": "That bond's reaction with the neutral reagent, between separate molecules in the continuum with no explicit water, each at 1 mol/L but for water, which is pure. Against eight measured equilibria, ωB97M-V's net reactions are 28 kJ/mol (109%) too favourable for the four in which HF replaces a borate's OH, and 6 (47%) off on average for the rest. Against the NBS tables (Wagman et al., J. Phys. Chem. Ref. Data 11, Suppl. 2, 1982), ωB97M-V in SMD hydrates a lone HF 14 kJ/mol (43%) too weakly, and a water 4 kJ/mol (16%) too strongly, which by itself makes the side with HF too high.", "smiles": "F + O[Si]1(O)N[SiH2]N1 >> N[SiH2]N[Si](O)(O)F", "free_energy_at_25_C_kJ_per_mol": {"ωB97M-V": -127.4, "PBE0-D3(BJ)": -125.9, "r²SCAN-D4": -137.2, "LC-ωPBE-D3(BJ)": -123.4, "CCSD(T)": -127.2, "ωB97M-V in C-PCM": -127.4}, "energy_without_thermal_terms_by_ωB97M-V_kJ_per_mol": -175.3}, "other_saddles_or_held_points": {"about": "These are the structures' own B3LYP-D4 energies, with no thermal terms, above the reactants' complex. None is on the paths above.", "list": [{"between": ["the products' complex", "an adduct"], "is_a_saddle": true, "energy_kJ_per_mol": 8.8, "changing_bonds_ang": ["Si–N 2.28", "O–H 1.06", "O–H 1.45"]}, {"between": ["intermediate 1", "a side reaction's product"], "is_a_saddle": true, "energy_kJ_per_mol": 22.3, "changing_bonds_ang": ["Si–N 1.98", "N–H 1.30", "O–H 1.21"]}, {"between": ["the reactants' complex", "the products' complex"], "is_a_saddle": true, "energy_kJ_per_mol": 42.4, "changing_bonds_ang": ["Si–N 1.91", "Si–F 2.62"]}]}, "starts_in_the_search": 9361, "series": ["Si(OH)₂ in a ring of NH and SiH₂, in which what changes is the ring's size", "Si(OH)₂–NH in the ring Si(OH)₂NH(SiH₂NH) with each etchant"], "structures_ang": {"the separate cluster": ["O -1.851 0.786 0.916", "Si -0.791 0.065 -0.119", "O -1.763 -0.429 -1.348", "N 0.613 0.949 -0.576", "Si 1.703 -0.252 0.051", "N 0.274 -1.128 0.515", "H -1.491 1.160 1.735", "H -2.710 -0.231 -1.303", "H 0.756 1.840 -1.038", "H 2.563 -0.924 -0.955", "H 2.570 0.195 1.168", "H 0.127 -2.030 0.954"], "the reactants' complex": ["O -0.046 0.078 -2.119", "Si -0.922 0.304 -0.756", "O -0.265 1.492 0.144", "N -1.275 -1.201 0.077", "Si -2.996 -1.013 -0.183", "N -2.625 0.495 -0.957", "F 2.260 1.685 0.333", "O 2.425 1.151 -2.179", "O -0.203 -0.892 2.756", "O 2.442 -0.203 2.103", "H 0.864 0.475 -2.190", "H 0.736 1.590 0.217", "H -0.763 -2.072 -0.054", "H -3.600 -2.065 -1.039", "H -3.814 -0.897 1.049", "H -3.195 1.307 -1.172", "H 3.098 0.471 -2.332", "H 2.477 1.362 -1.201", "H -0.640 -0.975 1.877", "H 0.726 -0.653 2.536", "H 2.415 0.510 1.404", "H 2.900 -0.948 1.686"], "saddle 1": ["O -0.444 1.691 -1.849", "Si -0.970 0.781 -0.568", "O -1.217 1.683 0.798", "N -0.474 -0.893 -0.437", "Si -2.018 -1.495 -0.989", "N -2.538 0.147 -1.011", "F 1.254 1.256 0.050", "O 2.861 -0.251 -1.360", "O -0.065 -1.408 2.386", "O 1.863 0.640 2.496", "H 0.443 2.046 -1.678", "H -0.395 2.074 1.133", "H 0.451 -1.253 -0.656", "H -1.971 -2.206 -2.295", "H -2.724 -2.384 -0.030", "H -3.455 0.576 -1.051", "H 2.244 0.323 -0.833", "H 2.344 -0.519 -2.133", "H -0.280 -1.273 1.433", "H 0.636 -0.738 2.545", "H 1.678 0.885 1.546", "H 2.776 0.317 2.503"], "intermediate 1": ["O 2.424 -1.170 -1.024", "Si 1.108 -0.530 -0.177", "O 1.073 1.163 -0.095", "N -0.195 -1.498 0.544", "Si -1.032 -1.852 -0.925", "N -0.030 -0.673 -1.689", "F 2.010 -0.547 1.301", "O 0.331 2.332 2.227", "O -1.019 1.829 -1.982", "O -1.816 0.501 1.966", "H 3.220 -1.244 -0.478", "H 0.471 1.573 -0.745", "H -0.129 -2.014 1.417", "H -2.488 -1.546 -0.893", "H -0.901 -3.249 -1.429", "H 0.377 -0.837 -2.609", "H 0.696 1.912 1.404", "H 0.941 2.072 2.933", "H -0.780 0.845 -1.929", "H -1.809 1.923 -1.429", "H -1.139 1.187 2.154", "H -1.314 -0.177 1.459"], "saddle 2": ["O -0.857 0.259 1.810", "Si -0.969 -1.061 0.786", "O -1.913 -0.826 -0.603", "N -0.009 -2.504 1.044", "Si 1.366 -2.122 0.098", "N 0.642 -0.570 -0.248", "F -2.313 -1.666 1.663", "O -1.657 1.546 -2.073", "O 1.364 1.565 0.823", "O 0.305 3.220 -0.945", "H 1.140 0.520 0.282", "H -2.853 -1.010 -0.461", "H -0.249 -3.298 1.630", "H 1.601 -2.959 -1.109", "H 2.653 -2.042 0.838", "H 0.479 -0.349 -1.233", "H -0.961 2.098 -1.650", "H -1.713 0.729 -1.532", "H 2.275 1.555 1.151", "H -0.083 0.839 1.635", "H 0.791 2.649 -0.280", "H 0.961 3.429 -1.626"], "the products' complex": ["O -2.406 -0.223 -0.014", "Si -1.227 0.922 0.159", "O -0.247 1.108 -1.065", "N -0.366 0.663 1.632", "Si 1.327 0.599 1.929", "N 2.050 -0.860 1.302", "F -2.161 2.249 0.386", "O -1.218 -2.579 -0.807", "O 1.065 -1.196 -1.360", "O -1.036 2.123 -3.364", "H -2.066 -1.117 -0.265", "H -0.335 -2.176 -1.027", "H -0.945 0.483 2.454", "H 1.485 0.726 3.403", "H 2.061 1.697 1.257", "H 1.766 -1.734 1.751", "H -1.042 -3.182 -0.069", "H 3.070 -0.852 1.237", "H 1.497 -1.166 -0.468", "H 0.594 -0.313 -1.379", "H -0.748 1.751 -2.474", "H -1.119 3.076 -3.218"]}, "run_times": ["search by a learned potential (OrbMol-v2) plus a model of solvation, 4 runs (10 to 22 atoms): 87 to 1,454 s each on 16 vCPUs (AMD EPYC, Intel Xeon).", "convergence of saddles, with the descents to their ends, by B3LYP-D4 in C-PCM water, in PySCF, 11 runs (22 atoms): 83 to 703 s each on 8 vCPUs (AMD EPYC, Intel Xeon).", "relaxation of the lowest candidates by B3LYP-D4 in C-PCM water, in PySCF, 4 runs (22 atoms): 234 to 1,901 s each on 8 vCPUs (AMD EPYC).", "vibrations by B3LYP-D4 in C-PCM water, in PySCF, 6 runs (14 to 22 atoms): 96 to 656 s each on 16 vCPUs (AMD EPYC, Intel Xeon).", "def2-TZVPD single points in PySCF, in four functionals in SMD water, and in ωB97M-V also in C-PCM and a vacuum, 11 runs (2 to 22 atoms): 11 to 961 s each on 4 vCPUs (AMD EPYC, Intel Xeon).", "relaxation of the lowest candidates by B3LYP-D4 in C-PCM water, in PySCF, 4 runs (2 to 14 atoms): 12 to 323 s each on 4 vCPUs (AMD EPYC, Intel Xeon).", "vibrations by B3LYP-D4 in C-PCM water, in PySCF, 3 runs (2 to 12 atoms): 7 to 248 s each on 4 vCPUs (AMD EPYC, Intel Xeon).", "search by a learned potential (OrbMol-v2) plus a model of solvation (2 atoms): 11 s on 4 vCPUs (AMD EPYC)."]}